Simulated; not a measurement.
{"formula": "Mg10Si3O14(OH)4", "space_group": "Pnnm", "property": "relaxed structure and ground state", "method": {"name": "r²SCAN", "program": "dft", "in_general": "The crystal is relaxed with density functional theory in a plane-wave PAW code, using r²SCAN, a meta-GGA functional, with spin. DFT starts from a learned potential's guess (PET-MAD or PET-OMat) where that lies near the starting structure, and from the starting structure too where the guess goes far. A few collinear magnetic orders are tried wherever a moment survives, and the relaxation keeps the starting symmetry unless such an order lowers it. All this is at 0 K, for perfectly ordered crystals, without zero-point energy, spin–orbit coupling, a Hubbard U or long-range dispersion forces."}, "values": {"volume_Å3_per_atom": 8.88, "density_g_per_cm3": 3.31, "formation_energy_eV_per_atom": -2.704, "cohesive_energy_eV_per_atom": 5.32, "band_gap_eV": 6.09, "least_direct_gap_eV": 6.09, "magnetic_order": "none"}, "structure": {"cell": {"a": 5.098, "b": 13.978, "c": 8.719}, "sites": [["Mg", "4e", 0, 0, 0.3417], ["Mg", "4f", 0, 0.5, 0.3215], ["Mg", "4g", 0.3316, 0.1738, 0], ["Mg", "8h", 0.1577, 0.8234, 0.176], ["H", "8h", 0.0783, 0.1914, 0.3976], ["Si", "2a", 0, 0, 0], ["Si", "4g", 0.0145, 0.3763, 0], ["O", "4g", 0.0076, 0.2586, 0], ["O", "4g", 0.2929, 0.5857, 0], ["O", "4g", 0.3043, 0.921, 0], ["O", "8h", 0.0182, 0.2475, 0.3413], ["O", "8h", 0.1447, 0.0733, 0.1452], ["O", "8h", 0.1682, 0.4135, 0.1565]], "relaxed_in": "r²SCAN", "starting_structure": "a published one from the Crystallography Open Database, whose coordinates are uncertain", "before_relaxation": {"space_group": "Pnn2", "cell": {"a": 5.109, "b": 14.024, "c": 8.733}, "sites": [["Mg", "2a", 0, 0, 0], ["Mg", "2a", 0, 0, 0.317], ["Mg", "2b", 0, 0.5, 0.3339], ["Mg", "2b", 0, 0.5, 0.9755], ["Mg", "4c", 0.1539, 0.176, 0.8383], ["Mg", "4c", 0.1642, 0.1775, 0.4873], ["Mg", "4c", 0.1721, 0.3269, 0.1572], ["H", "4c", 0.1, 0.8, 0.0625], ["H", "4c", 0.18, 0.73, 0.2125], ["Si", "2a", 0, 0, 0.6548], ["Si", "4c", 0.0141, 0.6234, 0.6574], ["O", "4c", 0.0048, 0.7402, 0.6555], ["O", "4c", 0.012, 0.7552, 0.0005], ["O", "4c", 0.022, 0.7505, 0.3174], ["O", "4c", 0.144, 0.924, 0.5094], ["O", "4c", 0.147, 0.9298, 0.8006], ["O", "4c", 0.153, 0.5855, 0.5026], ["O", "4c", 0.185, 0.5889, 0.8146], ["O", "4c", 0.1931, 0.5783, 0.1575], ["O", "4c", 0.2088, 0.9153, 0.1689]]}}, "measured": ["Measured at an unlisted temperature: a = 5.089 Å, b = 13.968 Å and c = 8.696 Å (Pacalo and Parise, American Mineralogist 77, 681, 1992; COD 9001445). That crystal was made under high pressure. The relaxed volume is 0.5% larger. In the measured cell, the relaxed fractional coordinates put every atom within 0.10 Å of its measured place.", "The calculation began from the structure of COD 9007379 (Koch-Müller et al., Physics and Chemistry of Minerals, 2005)."], "notes_on_the_results": {"notes": ["Relaxed Mg₁₀Si₃O₁₄(OH)₄: space group Pnnm, 70 atoms in the primitive cell, 8.88 Å³ per atom, 3.31 g/cm³", "The crystal began in space group Pnn2 with 70 atoms in the primitive cell, and ended within 0.03 Å of this higher symmetry.", "Neighbours: Mg1, Mg2 and Mg3 have 6 O at 2.01 to 2.28 Å [MgO₆ octahedron, uneven bonds, angles 73 to 100°]. Mg4 has 6 O at 1.97 to 2.18 Å [MgO₆ octahedron, uneven bonds, angles 75 to 100°]. H has 1 O at 0.97 Å, and faces 1 O at 1.85 Å (O–H···O 177°). Si1 has 6 O (4 at 1.79 and 2 at 1.90 Å) [SiO₆ octahedron]. Si2 has 4 O (2 at 1.65 and 2 at 1.66 Å) [SiO₄ tetrahedron]. O1 and O6 have 1 Si at 1.65 to 1.66 Å and 3 Mg at 2.03 to 2.12 Å. O2 has 1 Si at 1.65 Å and 2 Mg at 2.11 Å. O3 has 1 Si at 1.90 Å and 5 Mg (2 at 2.15, 2 at 2.18 and 1 at 2.28 Å). O4 has 1 H at 0.97 Å and 3 Mg (2 at 1.97 and 1 at 2.01 Å). O5 has 1 Si at 1.79 Å and 4 Mg (1 at 2.10, 1 at 2.12 and 2 at 2.13 Å). The shortest Mg–Mg distance is 2.76 Å, Mg–Si 2.96 Å and Si–Si 3.46 Å.", "DFT ends in this structure both from the starting structure and from a learned potential's guess.", "Formation energy: −2.704 eV per atom, from hcp Mg (space group P6_3/mmc), H₂ molecules, Si (space group Fd-3m) and O₂ molecules.", "Magnetism: no moments survive from a start with parallel spins.", "Band gap (r²SCAN): 6.09 eV, direct, at Γ."]}, "run_times": {"this_calculation": ["The learned potential PET-MAD, first guess at the structure, which DFT may not use (70 atoms): 20 s on 4 vCPUs (AMD EPYC).", "r²SCAN single point, 3 runs (70 atoms): from 24 s to 30 s (both of those: 16 k-points, spin-polarised) on 16 vCPUs (AMD EPYC), summing to 78 s.", "r²SCAN relaxation, 2 runs (70 atoms): 39 s (12 k-points, 10 steps) and 45 s (16 k-points, 7 steps) on 16 vCPUs (Intel Xeon).", "r²SCAN single point with band energies, 2 runs (70 atoms, 16 k-points): 11 s (bands at 5 k-points) and 37 s (bands at 46 k-points) on 16 vCPUs.", "Together these used 57 vCPU-minutes."]}}